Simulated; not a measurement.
{"formula": "Na2NpGeTe4", "space_group": "P2/m", "property": "relaxed structure and formation energy", "method": {"name": "r²SCAN+rVV10", "program": "dft", "known_error": "On compounds of Pa to Cm in our tests, with or without rVV10, it missed over 50 measured formation enthalpies by 0.07 to 0.08 eV per atom and 147 volumes by 2.2% on average."}, "notes": ["A learned potential took the relaxation's first steps, and DFT finished it. No distortion of lower symmetry was looked for, except any that an order of spins or orbitals brings, so the crystal may be unstable against one.", "The values with spin–orbit coupling rest on a further run, with no atom moved and the spins started along c. All the others leave it out. With Pa to Cm we haven't tested the coupling's effect on the formation energy against measurement, and it can differ much between functionals and between programs.", "The hull is built from a list of measured and predicted phases of these elements, in the same method. Most of those were relaxed by a learned potential and then loosely by DFT, which in a few left the potential's cell as it was.", "In our tests the cohesive energies of Th to Cm missed by up to 1 eV per atom.", "A label such as Na1 counts that element's sites, in the structure's order.", "The formation energy is relative to bcc Na, α-Np, diamond Ge and trigonal Te.", "Our list of phases has no other structure of this formula, so none was compared.", "A partly filled 5f shell has several states in r²SCAN, and a calculation can end in one that is up to 0.1 eV per atom above the lowest, with another gap and another ranking of the magnetic orders.", "The moments on neptunium are the spins alone, without the orbital moment, which opposes the spin and is usually as large or larger. The real moments on neptunium, and their order, may be quite different, or they may vanish.", "Neptunium has no stable isotope, so this crystal is radioactive.", "Its gap is called direct or indirect in the zone of the magnetic cell, which is twice as large as the crystal's primitive cell and folds its bands.", "r²SCAN+rVV10 can choose the wrong magnetic order, or give one to a crystal that really has none."], "caution": "Some of these results are doubtful; see the notes after them.", "structure": {"cell": {"a": 7.641, "b": 4.391, "c": 7.681, "beta": 108.69}, "sites": [["Na", "1a", 0, 0, 0], ["Na", "1e", 0.5, 0.5, 0], ["Np", "1f", 0, 0.5, 0.5], ["Ge", "1g", 0.5, 0, 0.5], ["Te", "2m", 0.249, 0, 0.7311], ["Te", "2n", 0.2591, 0.5, 0.2758]], "relaxed_in": "r²SCAN+rVV10", "before_relaxation": {"source": "a calculated one from the Alexandria database", "space_group": "P2/m", "cell": {"a": 7.712, "b": 4.424, "c": 7.787, "beta": 108.65}, "sites": [["Na", "1a", 0, 0, 0], ["Na", "1e", 0.5, 0.5, 0], ["Np", "1f", 0, 0.5, 0.5], ["Ge", "1g", 0.5, 0, 0.5], ["Te", "2m", 0.2463, 0, 0.7265], ["Te", "2n", 0.2596, 0.5, 0.279]]}}, "values": {"formation_energy_eV_per_atom": -0.862, "energy_above_hull_meV_per_atom": 65, "cohesive_energy_eV_per_atom": 3.52, "band_gap_eV": 0.43, "gap_is_direct": false, "least_direct_gap_eV": 0.45, "density_g_per_cm3": 5.89, "volume_Å3_per_atom": 30.52, "magnetic_order": "antiferromagnetic", "kind_of_order_is_decided_in_this_method": true, "net_moment_μB_per_formula_unit": 0.0, "formation_energy_with_spin_orbit_eV_per_atom": -0.854, "band_gap_with_spin_orbit_eV": 0.43, "dimensions_of_bonding": 3, "is_polar": false, "nearest_neighbours_Å": {"Ge–Te": 3.0, "Np–Te": 3.01, "Na–Te": 3.2}, "neighbours": {"Na1": "6 Te (2 at 3.23 and 4 at 3.25 Å) [NaTe₆ octahedron, angles 85 to 95°]", "Na2": "6 Te (4 at 3.20 and 2 at 3.22 Å) [NaTe₆ octahedron, angles 86 to 94°]", "Np": "6 Te (2 at 3.01 and 4 at 3.07 Å) [NpTe₆ octahedron, angles 86 to 94°]", "Ge": "6 Te (2 at 3.00 and 4 at 3.02 Å) [GeTe₆ octahedron, angles 87 to 93°]", "Te1": "1 Ge at 3.00 Å, 2 Np at 3.07 Å and 3 Na (2 at 3.20 and 1 at 3.23 Å)", "Te2": "1 Np at 3.01 Å, 2 Ge at 3.02 Å and 3 Na (1 at 3.22 and 2 at 3.25 Å)"}, "lowest_mixture_of_other_formulas": [{"formula": "Na4Ge2Te5", "space_group": "P-1", "share_of_atoms": 0.458, "formation_energy_eV_per_atom": -0.702, "structure_is_from": "the Materials Project"}, {"formula": "NaNpTe2", "space_group": "R-3m", "share_of_atoms": 0.333, "formation_energy_eV_per_atom": -1.338, "structure_is_from": "Alexandria"}, {"formula": "NpTe3", "space_group": "Cmcm", "share_of_atoms": 0.167, "formation_energy_eV_per_atom": -0.961, "structure_is_from": "the Materials Project"}, {"formula": "Ge", "share_of_atoms": 0.042}], "energy_above_that_mixture_meV_per_atom": 65}, "notes_on_the_results": {"notes": ["Through its 6 Te, Na1 shares edges with 6 Na, 4 Np and 2 Ge, and corners with 6 Ge. Through its 6 Te, Na2 shares edges with 6 Na, 2 Np and 4 Ge, and corners with 6 Np. Through its 6 Te, Np shares edges with 6 Na, 2 Np and 4 Ge, and corners with 6 Na. Through its 6 Te, Ge shares edges with 6 Na, 4 Np and 2 Ge, and corners with 6 Na.", "Spin–orbit coupling changes the gap by at most a third, and on average narrows the direct gaps by under a third of the least one, so the bands are taken not to be inverted by it.", "In r²SCAN+rVV10, a gap as narrow as this crystal's is often half the real one, or less."]}, "run_times": {"relaxation_and_ground_state": ["The learned potential PET-OMat, first guess at the structure, which DFT may not use (8 atoms): 9 s on 4 vCPUs (AMD EPYC).", "r²SCAN+rVV10 single point, 6 runs (8 atoms, spin-polarised): from 74 s (54 k-points, light settings) to 1.8 min (72 k-points, light settings) on 4 vCPUs (Intel Xeon), summing to 9.2 min.", "r²SCAN+rVV10 single point, 10 runs (spin-polarised): from 33 s (16 atoms, 24 k-points, light settings) to 2.9 min (16 atoms, 72 k-points) on 16 vCPUs (Intel Xeon), summing to 10 min.", "r²SCAN+rVV10 relaxation (8 atoms, 80 k-points, spin-polarised, 6 steps): 3.2 min on 16 vCPUs (Intel Xeon).", "r²SCAN+rVV10 single point with band energies, 3 runs (16 atoms, spin-polarised): from 89 s (72 k-points, bands at 52 k-points) to 4.8 min (72 k-points, bands at 95 k-points) on 16 vCPUs, summing to 9.8 min.", "r²SCAN+rVV10+SOC single point with band energies, 2 runs (16 atoms, 30 k-points): 9.9 min (bands at 13 k-points) and 49 min (with a search for the band edges over many further k-points) on 16 vCPUs (Intel Xeon).", "Together these used 23 vCPU-hours."]}}